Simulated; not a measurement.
{"formula": "B2CS", "space_group": "I-42d", "property": "point defect", "of": {"defect": "C on B's site"}, "method": {"name": "HSE06 supercell at one k-point, with the atoms held where r²SCAN left them after a search in PBEsol, and corrected for its size", "program": "VASP 6.6.1, with our DFT code for the band gap and the permittivities, and pydefect 0.10.1 for the correction"}, "notes": ["Charges from +1 to −1 were calculated, in a supercell of 96 atoms whose images lie 9.7 Å apart. There, at one mean-value k-point, away from Γ, VASP relaxed twelve defect structures with PBEsol, and then, with r²SCAN, the best at each charge that the defect held. A relaxation stops, often at its first step in the second functional, once it is predicted to gain under 4 meV more in the first or 8 meV in the second, and that gain is counted. One that runs out of steps may have up to 50 meV left. The size correction (after Kumagai and Oba) uses a static permittivity of 8.2 to 9.3 by axis.", "Only the nearest neighbours are listed, so longer bonds may be left out.", "The remaining notes are on the crystal's structure and ground state.", "The gap in r²SCAN is typically 20 to 30% too narrow, by our tests."], "structure": {"cell": {"a": 4.149, "c": 8.201}, "sites": [["B", "8d", 0.1853, 0.25, 0.125], ["C", "4a", 0, 0, 0], ["S", "4b", 0, 0, 0.5]], "relaxed_in": "r²SCAN", "starting_structure": "a calculated one from the Alexandria database"}, "values": {"host_band_gap_eV": 2.22, "stable_charges": [1, -1], "transition_levels": [{"charges": "+1/-1", "above_valence_band_eV": 1.64, "below_conduction_band_eV": 0.58}]}, "ground_state": {"method": "r²SCAN", "program": "our DFT code", "energy_above_hull_meV_per_atom": 75, "magnetic_order": "none"}, "notes_on_the_results": {"notes": ["VASP then ran HSE06 on three of the defect's structures and on the perfect cell, with the atoms held. Those are the states that were stable in r²SCAN or might become so, and the hybrid hasn't tested any other charge. The valence-band top is the perfect cell's highest level, moved by r²SCAN's step from its k-point to the true top, and the gap of 2.2 eV is HSE06's by our DFT code.", "As the Fermi level rises through the gap, the defect's charge goes from +1 to −1. (+1/−1) lies 1.64 eV above the valence-band top and 0.58 eV below the conduction-band bottom. It takes more than one electron at once (negative U), and there the charge 0 lies 0.17 eV higher.", "Counting from the valence-band top, the study from r²SCAN's energies, in the same gap, has (+1/−1) at 1.69 eV.", "At a charge of +1, it has 2 C at 1.59 Å and 2 S at 1.90 Å, where B had 2 C at 1.65 Å and 2 S at 1.96 Å. At a charge of −1, it has 2 C at 1.56 to 1.59 Å, 1 B at 1.61 Å and 1 S at 1.84 Å, where B had 2 C at 1.65 Å and 2 S at 1.96 Å (of which 1 S is now 2.68 Å away), and lies 0.6 Å off the site."], "on_the_method": {"known_error": "This sort of defect wasn't checked systematically, but donors' levels deeper than 0.1 eV were 0.3 eV from measured ones on average, and anion vacancies' 0.5 eV."}}, "run_times": {"this_property": ["Our DFT code, r²SCAN single point (8 atoms, 128 k-points): 4 s on 4 vCPUs (Intel Xeon).", "Our DFT code, HSE06 single point with band energies (8 atoms, 147 k-points, bands at 1 k-point): 2.6 min on 16 vCPUs (Intel Xeon).", "Our DFT code, r²SCAN single point with band energies (8 atoms, 245 k-points, bands at 4 k-points): 5 s on 4 vCPUs (Intel Xeon).", "Our DFT code, r²SCAN DFPT Γ-point phonons, permittivity and Born charges with their ground state (8 atoms, 200 k-points, 11×11×11 k-mesh for the density and further k-points of its own for the field's response): 18 s on 16 vCPUs (AMD EPYC).", "pydefect, finite-size charge corrections, 13 runs: 2 to 4 s each on 4 vCPUs, summing to 33 s.", "Its runs, timed or not, include those on the perfect crystal, and the semilocal search for the defect's structures."]}}